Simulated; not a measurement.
{"formula": "Y2Al3", "space_group": "Immm", "property": "Bader charges", "method": {"name": "r²SCAN, with Bader's analysis of the density", "program": "our DFT code", "known_error": "In our tests on over 100 crystals, our DFT code's and VASP's mean charges of an element differed by 0.01 e in the median, and by about 0.3 e at most, in perchlorates, where our DFT code's match a calculation with all the electrons."}, "notes": ["Sites are numbered by element in the order of the structure's list, and are given only where an element's atoms differ by 0.05 e or more.", "A Bader charge is not an oxidation state: in a salt it's usually smaller, and in an alloy it also counts how the atoms share the space.", "Our own script averages the atoms' charges, and gives any maximum of the density on a bond between two like atoms of a non-metal or metalloid to those atoms.", "Electrons between the atoms, as in an electride, count as an atom's unless the density has a maximum there."], "caution": "The crystal's structure or ground state is in some doubt; see the notes after the results.", "values": {"mean_charges_e": {"Y": 1.46, "Al": -0.97}, "charges_of_unlike_sites_e": {"Al1": -0.56, "Al2": -1.18}, "mean_basin_volumes_Å3": {"Y": 18.3, "Al": 25.8}}, "structure": {"cell": {"a": 4.198, "b": 5.847, "c": 9.282}, "sites": [["Y", "4i", 0, 0, 0.2915], ["Al", "2b", 0, 0.5, 0.5], ["Al", "4g", 0, 0.2721, 0]], "relaxed_in": "r²SCAN", "starting_structure": "a calculated one from the Alexandria database"}, "ground_state": {"method": "r²SCAN", "program": "our DFT code", "energy_above_hull_meV_per_atom": 71, "magnetic_order": "ferromagnetic"}, "notes_on_the_results": {"notes": ["The remaining notes are on the crystal's structure and ground state.", "Another structure of this formula, one from Alexandria in space group Fdd2, lies 26 meV per atom below the crystal.", "DFT often gives a metal weak moments that the real one lacks, so this one's may not be real."]}, "run_times": {"this_property": ["Our DFT code, r²SCAN single point with Bader charges (5 atoms, 864 k-points, spin-polarised): 66 s on 4 vCPUs (Intel Xeon)."]}}